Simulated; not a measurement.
{"material": "Ca(111) on PdCoO₂(01−12) (delafossite structure)", "family": "metal films on ceramics with which they would react", "design": {"metal": "Ca(111)", "substrate": "PdCoO2(01-12)"}, "interface": "Ca(111) on PdCoO₂(01−12) (delafossite structure)", "metal_structure": "fcc", "model": "A clean film on a clean face, at 0 K. It is strained to a common cell with at least six of its atoms to a layer, and never to a smaller one or a multiple of that, even where the two lattices match, so it usually meets the face at many different sites. The work of adhesion is the work to part them, or twice the metal's surface energy if that is less. The contact angle follows from it by the Young–Dupré equation.", "method": "r²SCAN+rVV10 with PAW at 450 eV, in the DFT code. The learned potential PET-MAD searched for the face's reconstruction and the film's placing, and DFT relaxed the lowest that it found, with the ceramic's lower half held and the film's outer layers rigid. There is no dipole correction. Each material's crystal and surface energy, and an insulator's band edges, were calculated once beforehand, and aren't among this design's timed runs.", "check_against_measurements": {"summary": "This method failed its check. On 45 pairs that would react, changes in the work of adhesion were 1.3 J/m² from those of liquid drops, mostly read at second hand, where 0.45 was allowed and predicting none gives 0.94. Under half of the large changes had the right sign. The drops' works were divided by 0.78, for temperature. A real drop lies on the products of its reaction, while this film lies on the unreacted crystal. The angle was not scored, and the height and any barrier are unchecked.", "properties": {}}, "known_limit": "There is no Hubbard U, and no spin unless the metal is a magnet, so the oxide's metal ions at the cut face may be poorly described.", "caution": "Some of these results are doubtful; see the notes after them.", "work_of_adhesion_J_per_m2": 1.12, "work_to_part_J_per_m2": 2.67, "work_to_part_before_sides_relax_J_per_m2": 3.33, "work_to_part_by_PET_MAD_J_per_m2": 2.42, "given_back_as_sides_relax_J_per_m2": {"film": 0.21, "ceramic": 0.45}, "contact_angle_degrees": 0, "metal_surface_energy_J_per_m2": 0.56, "ceramic_surface_energy_mean_of_both_faces_J_per_m2": 1.72, "first_layer_above_highest_ceramic_atom_angstrom": 1.3, "first_layer_to_nearest_ceramic_atom": {"Ca–O": {"least_angstrom": 2.11, "mean_angstrom": 2.37, "film_atoms": 8, "film_atoms_near_the_least": 6, "near_means_within_angstrom": 0.35}, "Ca–Co": {"least_angstrom": 2.55, "mean_angstrom": 2.89, "film_atoms": 8, "film_atoms_near_the_least": 6, "near_means_within_angstrom": 0.35}, "Ca–Pd": {"least_angstrom": 2.59, "mean_angstrom": 2.95, "film_atoms": 8, "film_atoms_near_the_least": 5, "near_means_within_angstrom": 0.35}}, "in_the_top_angstrom_of_a_cell_of_the_bare_face": "2 O, 1 Co and 1 Pd", "area_angstrom2": 103.4, "film_principal_strains": [-0.003, -0.0272], "angle_as_laid_between_film_shortest_in_plane_bond_and_face_shortest_repeat_degrees": 23.5, "k_mesh": [4, 2, 1], "crystals": ["PdCoO₂ is indexed in R-3m, with a = 2.814 Å, c = 17.721 Å, as DFT relaxed it. It started from the Materials Project's entry mp-18919, which PET-MAD relaxed first."], "structure_relaxed_by_PET_MAD": {"cell_angstrom": [[2.814, 6.126, 0.0], [-14.068, 6.126, 0.0], [0.0, 0.0, 30.711]], "elements": ["O", "O", "O", "O", "O", "O", "Co", "Co", "Co", "Co", "Co", "Co", "Pd", "Pd", "Pd", "Pd", "Pd", "Pd", "O", "O", "O", "O", "O", "O", "O", "O", "O", "O", "O", "O", "Co", "Co", "Co", "Co", "Co", "Co", "Pd", "Pd", "Pd", "Pd", "Pd", "Pd", "O", "O", "O", "O", "O", "O", "O", "O", "O", "O", "O", "O", "Co", "Co", "Co", "Co", "Co", "Co", "Pd", "Pd", "Pd", "Pd", "Pd", "Pd", "O", "O", "O", "O", "O", "O", "O", "O", "O", "O", "O", "O", "Co", "Co", "Co", "Co", "Co", "Co", "Pd", "Pd", "Pd", "Pd", "Pd", "Pd", "O", "O", "O", "O", "O", "O", "Ca", "Ca", "Ca", "Ca", "Ca", "Ca", "Ca", "Ca", "Ca", "Ca", "Ca", "Ca", "Ca", "Ca", "Ca", "Ca", "Ca", "Ca", "Ca", "Ca", "Ca", "Ca", "Ca", "Ca", "Ca", "Ca", "Ca", "Ca", "Ca", "Ca", "Ca", "Ca"], "positions_angstrom": [[-11.255, 9.313, 5.5], [-8.441, 9.313, 5.5], [-5.628, 9.313, 5.5], [-5.628, 3.186, 5.5], [-0.0, 3.186, 5.5], [-2.814, 3.186, 5.5], [-9.848, 10.366, 6.032], [-7.035, 10.366, 6.032], [-7.035, 4.24, 6.032], [-4.221, 4.24, 6.032], [1.406, 4.24, 6.032], [-1.407, 4.24, 6.032], [-11.256, 7.431, 6.061], [-8.442, 7.431, 6.061], [-5.628, 7.431, 6.061], [-2.814, 7.431, 6.061], [-0.001, 1.305, 6.061], [-2.814, 1.305, 6.061], [-11.255, 11.585, 6.496], [-11.255, 5.458, 6.496], [-8.441, 5.458, 6.496], [-5.628, 5.458, 6.496], [-0.0, 5.458, 6.496], [-2.814, 5.458, 6.496], [-9.848, 9.984, 7.834], [-7.034, 9.984, 7.834], [-7.034, 3.857, 7.834], [-4.221, 3.857, 7.834], [1.407, 3.857, 7.834], [-1.407, 3.857, 7.834], [-11.255, 11.128, 8.335], [-11.255, 5.002, 8.335], [-8.441, 5.002, 8.335], [-5.628, 5.002, 8.335], [-0.0, 5.002, 8.335], [-2.814, 5.002, 8.335], [-9.848, 8.062, 8.358], [-7.035, 8.062, 8.358], [-4.221, 8.062, 8.358], [-4.221, 1.936, 8.358], [-12.662, 8.062, 8.358], [-1.407, 1.936, 8.358], [-9.848, 6.143, 8.875], [-7.034, 6.143, 8.875], [-4.221, 6.143, 8.875], [-1.407, 6.143, 8.875], [-12.662, 6.143, 8.875], [1.407, 6.143, 8.875], [-11.261, 10.661, 10.182], [-8.451, 10.661, 10.176], [-8.439, 4.528, 10.174], [-5.625, 4.526, 10.179], [0.004, 4.537, 10.185], [-2.811, 4.528, 10.177], [-12.673, 5.676, 10.722], [-9.854, 5.674, 10.697], [-7.031, 5.664, 10.711], [-4.218, 5.662, 10.713], [1.405, 5.683, 10.716], [-1.408, 5.672, 10.713], [-11.264, 8.722, 10.694], [-8.447, 8.719, 10.663], [-5.613, 8.711, 10.669], [-5.626, 2.592, 10.692], [0.006, 2.604, 10.706], [-2.817, 2.594, 10.695], [-11.265, 6.808, 11.232], [-8.433, 6.805, 11.205], [-5.628, 6.799, 11.216], [-2.817, 6.803, 11.22], [0.002, 0.695, 11.228], [-0.007, 6.818, 11.225], [-9.888, 11.337, 12.641], [-9.854, 5.206, 12.521], [-7.027, 5.204, 12.634], [-4.205, 5.186, 12.593], [1.406, 5.238, 12.577], [-1.412, 5.197, 12.575], [-11.258, 6.312, 13.132], [-8.46, 6.36, 13.082], [-5.594, 6.363, 13.114], [-2.8, 6.353, 13.124], [-0.049, 0.272, 13.162], [-0.018, 6.301, 13.144], [-9.82, 9.322, 13.064], [-7.032, 9.369, 12.968], [-7.071, 3.222, 13.103], [-4.265, 3.171, 13.142], [1.495, 3.26, 13.148], [-1.465, 3.232, 13.122], [-9.825, 7.409, 13.672], [-7.039, 7.394, 13.868], [-4.238, 7.403, 13.764], [-1.425, 7.358, 13.964], [-12.606, 7.324, 14.083], [-1.438, 1.297, 13.933], [-11.163, 14.781, 15.316], [-10.296, 11.102, 15.123], [-14.39, 16.744, 15.218], [-14.016, 12.927, 15.707], [-18.254, 17.648, 15.2], [-17.173, 14.232, 15.452], [-21.928, 19.759, 15.626], [-21.142, 15.134, 15.505], [-12.703, 10.725, 18.697], [-9.627, 13.042, 18.869], [-16.221, 12.308, 18.831], [-13.078, 14.647, 18.853], [-19.731, 13.8, 18.79], [-16.574, 16.137, 18.731], [-23.28, 15.364, 18.798], [-20.124, 17.67, 18.695], [-11.759, 12.759, 22.007], [-11.407, 8.93, 22.007], [-15.276, 14.29, 22.007], [-14.924, 10.461, 22.007], [-18.793, 15.822, 22.007], [-18.442, 11.993, 22.007], [-22.31, 17.353, 22.007], [-21.959, 13.524, 22.007], [-10.821, 14.801, 25.211], [-10.469, 10.972, 25.211], [-14.338, 16.332, 25.211], [-13.986, 12.503, 25.211], [-17.855, 17.864, 25.211], [-17.504, 14.035, 25.211], [-21.372, 19.395, 25.211], [-21.021, 15.566, 25.211]]}, "structure_relaxed_by_DFT": {"cell_angstrom": [[2.814, 6.126, 0.0], [-14.068, 6.126, 0.0], [0.0, 0.0, 30.711]], "elements": ["O", "O", "O", "O", "O", "O", "Co", "Co", "Co", "Co", "Co", "Co", "Pd", "Pd", "Pd", "Pd", "Pd", "Pd", "O", "O", "O", "O", "O", "O", "O", "O", "O", "O", "O", "O", "Co", "Co", "Co", "Co", "Co", "Co", "Pd", "Pd", "Pd", "Pd", "Pd", "Pd", "O", "O", "O", "O", "O", "O", "O", "O", "O", "O", "O", "O", "Co", "Co", "Co", "Co", "Co", "Co", "Pd", "Pd", "Pd", "Pd", "Pd", "Pd", "O", "O", "O", "O", "O", "O", "O", "O", "O", "O", "O", "O", "Co", "Co", "Co", "Co", "Co", "Co", "Pd", "Pd", "Pd", "Pd", "Pd", "Pd", "O", "O", "O", "O", "O", "O", "Ca", "Ca", "Ca", "Ca", "Ca", "Ca", "Ca", "Ca", "Ca", "Ca", "Ca", "Ca", "Ca", "Ca", "Ca", "Ca", "Ca", "Ca", "Ca", "Ca", "Ca", "Ca", "Ca", "Ca", "Ca", "Ca", "Ca", "Ca", "Ca", "Ca", "Ca", "Ca"], "positions_angstrom": [[-11.255, 9.313, 5.5], [-8.441, 9.313, 5.5], [-5.628, 9.313, 5.5], [-5.628, 3.186, 5.5], [-0.0, 3.186, 5.5], [-2.814, 3.186, 5.5], [-9.848, 10.366, 6.032], [-7.035, 10.366, 6.032], [-7.035, 4.24, 6.032], [-4.221, 4.24, 6.032], [1.406, 4.24, 6.032], [-1.407, 4.24, 6.032], [-11.256, 7.431, 6.061], [-8.442, 7.431, 6.061], [-5.628, 7.431, 6.061], [-2.814, 7.431, 6.061], [-0.001, 1.305, 6.061], [-2.814, 1.305, 6.061], [-11.255, 11.585, 6.496], [-11.255, 5.458, 6.496], [-8.441, 5.458, 6.496], [-5.628, 5.458, 6.496], [-0.0, 5.458, 6.496], [-2.814, 5.458, 6.496], [-9.848, 9.984, 7.834], [-7.034, 9.984, 7.834], [-7.034, 3.857, 7.834], [-4.221, 3.857, 7.834], [1.407, 3.857, 7.834], [-1.407, 3.857, 7.834], [-11.255, 11.128, 8.335], [-11.255, 5.002, 8.335], [-8.441, 5.002, 8.335], [-5.628, 5.002, 8.335], [-0.0, 5.002, 8.335], [-2.814, 5.002, 8.335], [-9.848, 8.062, 8.358], [-7.035, 8.062, 8.358], [-4.221, 8.062, 8.358], [-4.221, 1.936, 8.358], [-12.662, 8.062, 8.358], [-1.407, 1.936, 8.358], [-9.848, 6.143, 8.875], [-7.034, 6.143, 8.875], [-4.221, 6.143, 8.875], [-1.407, 6.143, 8.875], [-12.662, 6.143, 8.875], [1.407, 6.143, 8.875], [-11.256, 10.652, 10.177], [-8.448, 10.648, 10.172], [-8.442, 4.512, 10.167], [-5.626, 4.508, 10.171], [0.008, 4.526, 10.179], [-2.81, 4.515, 10.17], [-12.666, 5.67, 10.719], [-9.853, 5.668, 10.69], [-7.028, 5.65, 10.704], [-4.217, 5.649, 10.708], [1.413, 5.676, 10.708], [-1.407, 5.663, 10.704], [-11.263, 8.71, 10.674], [-8.442, 8.705, 10.654], [-5.62, 8.694, 10.657], [-5.632, 2.57, 10.664], [0.011, 2.59, 10.69], [-2.816, 2.581, 10.678], [-11.267, 6.812, 11.224], [-8.424, 6.798, 11.189], [-5.632, 6.788, 11.209], [-2.819, 6.794, 11.2], [0.013, 0.691, 11.225], [-0.004, 6.816, 11.232], [-9.874, 11.294, 12.607], [-9.851, 5.171, 12.483], [-7.023, 5.159, 12.584], [-4.199, 5.137, 12.552], [1.425, 5.185, 12.535], [-1.414, 5.142, 12.529], [-11.237, 6.245, 13.135], [-8.463, 6.311, 13.061], [-5.578, 6.312, 13.098], [-2.789, 6.293, 13.125], [-0.043, 0.218, 13.156], [-0.01, 6.195, 13.118], [-9.814, 9.293, 13.039], [-7.022, 9.346, 12.943], [-7.056, 3.188, 13.054], [-4.261, 3.138, 13.111], [1.506, 3.24, 13.133], [-1.463, 3.202, 13.087], [-9.814, 7.379, 13.628], [-7.031, 7.375, 13.795], [-4.225, 7.389, 13.673], [-1.414, 7.331, 13.913], [-12.604, 7.315, 14.036], [-1.443, 1.263, 13.884], [-11.21, 14.693, 15.29], [-10.23, 11.105, 15.107], [-14.43, 16.708, 15.208], [-14.036, 12.9, 15.599], [-18.29, 17.551, 15.112], [-17.196, 14.132, 15.405], [-22.001, 19.847, 15.514], [-21.158, 14.991, 15.485], [-12.705, 10.709, 18.552], [-9.676, 13.034, 18.793], [-16.225, 12.284, 18.768], [-13.117, 14.638, 18.772], [-19.727, 13.771, 18.71], [-16.611, 16.127, 18.641], [-23.293, 15.343, 18.734], [-20.175, 17.656, 18.548], [-11.765, 12.758, 21.921], [-11.413, 8.929, 21.921], [-15.282, 14.29, 21.921], [-14.93, 10.461, 21.921], [-18.799, 15.822, 21.921], [-18.447, 11.992, 21.921], [-22.316, 17.353, 21.921], [-21.964, 13.524, 21.921], [-10.827, 14.8, 25.124], [-10.475, 10.971, 25.124], [-14.344, 16.332, 25.124], [-13.992, 12.503, 25.124], [-17.861, 17.864, 25.124], [-17.509, 14.035, 25.124], [-21.378, 19.395, 25.124], [-21.026, 15.566, 25.124]]}, "work_of_adhesion_is_capped": "The calculated work to part is larger than the metal's own work of cohesion, so the work of adhesion is the latter. The work to part is the interface's, and a margin of under about 0.1 J/m² doesn't settle which would break first.", "notes_on_the_results": {"warnings": ["The ceramic's top, from which the height is taken, is at its highest O, and 0.49 Å above the bare face's. Of the atoms in its outer 1 Å, 5 of 12 O have risen by 0.13 to 0.49 Å, 4 of 6 Co have risen by 0.11 to 0.14 Å and 3 of 6 Pd have risen by 0.11 to 0.15 Å. The rest have kept their heights within 0.1 Å.", "By PET-MAD's energies of known phases, these two would react, by 1.40 eV an atom. This is their contact before any new phase has grown."]}, "run_times": ["search of a film's placings with PET-MAD (128 atoms): 61 s on 16 vCPUs (AMD EPYC).", "r²SCAN+rVV10 relaxation of a slab, 5 runs (32 to 128 atoms): 26 to 1,224 s each on 16 vCPUs (Intel Xeon)."]}